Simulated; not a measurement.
{"formula": "PtSnSe", "space_group": "Pca2_1", "property": "point defect", "of": {"defect": "S on Se's site"}, "method": {"name": "r²SCAN supercell at one k-point, searched from several starting structures in PBEsol, corrected for its size, and set against HSE06's band edges", "program": "VASP 6.6.1, with our DFT code for the band edges and the permittivity, and pydefect 0.10.1 for the correction", "known_error": "This sort of defect wasn't checked systematically, but donors' levels deeper than 0.1 eV were 0.4 eV from measured ones on average, and anion vacancies' 0.6 eV; formation energies were 0.5 eV off for Schottky and Frenkel pairs, nearly all in halides, and a like calculation of neutral oxygen vacancies was 0.8 eV off."}, "notes": ["Charges from +2 to −2 were calculated, in a supercell of 48 atoms whose images lie 10.9 Å apart. There, at one mean-value k-point, away from Γ, VASP relaxed 15 defect structures with PBEsol, and then, with r²SCAN, the best at each charge that the defect held. A relaxation stops, often at its first step in the second functional, once it is predicted to gain under 4 meV more in the first or 8 meV in the second, and that gain is counted. One that runs out of steps may have up to 50 meV left. The size correction (after Kumagai and Oba) uses a static permittivity of 25 to 29 by axis.", "An electron that might trap itself beside it wasn't sought. Only the nearest neighbours are listed, so longer bonds may be left out."], "caution": "The crystal's structure or ground state is in some doubt; see the notes after the results.", "values": {"host_band_gap_eV": 0.64, "stable_charges": [0], "transition_levels": [], "formation_energy_with_fermi_level_at_valence_band_top_eV": {"0": 0.14}, "formation_energy_with_fermi_level_in_mid_gap_eV": 0.14, "growth_for_these_energies": {"favours_the_defect": "most", "chemical_potentials_from_elements_at_0_K_eV": {"S": -0.37, "Se": -0.31}, "in_equilibrium_with": ["solid PtSnS (structure by analogy)"]}}, "structure": {"cell": {"a": 6.319, "b": 6.335, "c": 6.297}, "sites": [["Pt", "4a", 0.0009, 0.2457, 0], ["Sn", "4a", 0.1207, 0.6276, 0.1201], ["Se", "4a", 0.1223, 0.1286, 0.3783]], "relaxed_in": "r²SCAN", "starting_structure": "a calculated one from the Materials Cloud three-dimensional crystals database, as copied in the data set Massive Atomic Diversity"}, "ground_state": {"method": "r²SCAN", "program": "our DFT code", "energy_above_hull_meV_per_atom": 0, "magnetic_order": "none"}, "notes_on_the_results": {"notes": ["Aligned by the mean electrostatic potential, HSE06's valence-band top lies 0.18 eV below r²SCAN's, and its conduction-band bottom 0.03 eV above r²SCAN's, whose gap is 0.43 eV with the supercell's settings. These values leave out spin–orbit coupling, which hardly changes the ground state's gap. Unless it is said below, a deep level stays put while those edges move, so its depth changes by that edge's shift.", "The defect is neutral at every Fermi level, with no level in the gap.", "At a charge of 0, it has 3 Pt at 2.54 to 2.58 Å and 1 Sn at 2.58 Å, where Se had 3 Pt at 2.61 Å and 1 Sn at 2.66 Å.", "The remaining notes are on the crystal's structure and ground state.", "In r²SCAN, a gap as narrow as this crystal's is often half the real one, or less."]}, "run_times": {"this_property": ["Our DFT code, r²SCAN single point (12 atoms, 36 k-points): 12 s on 4 vCPUs (AMD EPYC).", "Our DFT code, HSE06 single point with band energies, 2 runs (12 atoms, 54 k-points): 1.8 min (bands at 1 k-point) and 2.9 min (bands at 6 k-points) on 16 vCPUs (AMD EPYC).", "Our DFT code, HSE06 single point (12 atoms, 54 k-points): 75 s on 16 vCPUs (AMD EPYC).", "Our DFT code, r²SCAN single point with band energies (12 atoms, 5×5×5 k-mesh, bands at 4 k-points): 19 s on 4 vCPUs (AMD EPYC).", "Our DFT code, r²SCAN DFPT Γ-point phonons, permittivity and Born charges with their ground state (12 atoms, 150 k-points, 576-point k-mesh for the density and further k-points of its own for the field's response): 5.6 min on 16 vCPUs (AMD EPYC).", "pydefect, finite-size charge corrections, 12 runs: 2 s each on 4 vCPUs, summing to 24 s.", "Its runs, timed or not, include those on the perfect crystal, and any on an element, but not those behind its hull of competing phases."]}}